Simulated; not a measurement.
{"formula": "C18H18N2O8", "space_group": "P-1", "property": "spin–orbit splittings at the band edges", "method": {"name": "r²SCAN with spin–orbit coupling", "program": "dft", "known_error": "In our tests on 11 semiconductors with no atom heavier than tellurium, r²SCAN's split-off energies were typically 5% under the measured ones (in Carrier and Wei, arXiv:cond-mat/0403409), while its gaps are usually too narrow, and its spin splittings have had only one test against measurement (Sakano et al., arXiv:1205.3005)."}, "notes": ["The bands, and so the gap, were made self-consistent with spin–orbit coupling, with no atom moved.", "The crystal has an inversion, which with time reversal keeps every level twofold, so no band's spins are split.", "Coordinates of k are in the reciprocal axes of the conventional cell.", "The remaining notes are on the crystal's structure and ground state.", "The gap in r²SCAN+rVV10 is typically 20 to 30% too narrow, by our tests."], "values": {"r²SCAN_gap_without_the_coupling_eV": 2.96, "r²SCAN_gap_with_the_coupling_eV": 2.96, "valence_top_at": "zone-boundary point k = (0.5, 0.5, 0.5)", "conduction_bottom_at": "zone-boundary point k = (0.5, 0.5, 0)", "valence_spin_splitting_meV": 0, "valence_spin_splitting_coefficient_α_eV_Å": 0, "conduction_spin_splitting_meV": 0, "conduction_spin_splitting_coefficient_α_eV_Å": 0}, "structure": {"cell": {"a": 5.387, "b": 6.792, "c": 11.739, "alpha": 74.96, "beta": 82.71, "gamma": 76.67}, "sites": [["C", "2i", 0.0368, 0.22, 0.0034], ["C", "2i", 0.0764, 0.6182, 0.1859], ["C", "2i", 0.1442, 0.9711, 0.4791], ["C", "2i", 0.1791, 0.9897, 0.3461], ["C", "2i", 0.1947, 0.6879, 0.9483], ["C", "2i", 0.2525, 0.7544, 0.5498], ["C", "2i", 0.3117, 0.5189, 0.1451], ["C", "2i", 0.3758, 0.5524, 0.0234], ["C", "2i", 0.4439, 0.8969, 0.3018], ["H", "2i", 0.0222, 0.5965, 0.2799], ["H", "2i", 0.0451, 0.914, 0.3191], ["H", "2i", 0.134, 0.1532, 0.2981], ["H", "2i", 0.1818, 0.1156, 0.0594], ["H", "2i", 0.23, 0.7224, 0.8531], ["H", "2i", 0.2452, 0.0752, 0.5028], ["H", "2i", 0.269, 0.4673, 0.5585], ["H", "2i", 0.3367, 0.1419, 0.8413], ["H", "2i", 0.4412, 0.4198, 0.2096], ["O", "2i", 0.193, 0.6058, 0.5105], ["O", "2i", 0.369, 0.721, 0.6375], ["O", "2i", 0.391, 0.2146, 0.6328], ["O", "2i", 0.4798, 0.9438, 0.1868], ["N", "2i", 0.0952, 0.2534, 0.8867]], "relaxed_in": "r²SCAN+rVV10", "starting_structure": "a measured one from the Crystallography Open Database"}, "ground_state": {"method": "r²SCAN+rVV10", "program": "dft", "energy_above_hull_meV_per_atom": 178, "magnetic_order": "none"}, "notes_on_the_results": {"notes": ["Without the coupling, neither edge is a threefold level that lies clear of the other bands, so no split-off energy is given."]}, "run_times": {"this_property": ["r²SCAN single point, 2 runs (46 atoms): 6 s (24 k-points) and 16 s (120 k-points) on 16 vCPUs (AMD EPYC).", "r²SCAN single point with band energies, 2 runs (46 atoms, 24 k-points): 9 s (bands at 29 k-points) and 18 s (bands at 107 k-points) on 16 vCPUs (AMD EPYC).", "r²SCAN+SOC single point with band energies (46 atoms, 24 k-points, with a search for the band edges over many further k-points): 23 s on 16 vCPUs (AMD EPYC).", "Together these used 19 vCPU-minutes."]}}